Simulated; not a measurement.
{"material": "amorphous SiO₂/largely crystalline HfO₂ with an oxide layer of 50% Ho and 50% Lu", "family": "dipole layers between amorphous silica and largely crystalline hafnia", "design": {"dopant": "Lu", "codopant": "Ho", "share": 50}, "added_cations_1e14_per_cm2": {"Ho": 3.63, "Lu": 3.63}, "method": "Learned potentials made this structure. NEP89 quenched the two films, and PET-MAD relaxed them, and then, with every mass set to 25 u, melted the middle of the stack at 5000 K, held it at 3200 K for 4.5 ps, cooled it to 1400 K in 9 ps and then to 100 K, and relaxed it. r²SCAN in our DFT code at 500 eV (PAW, Γ point, dipole correction) then relaxed it for up to 12 steps, towards 0.12 eV/Å. Atoms tagged 0 stayed where the potentials put them, and those tagged 2 moved as one body. The undoped stacks' and crystalline oxides' values were calculated beforehand in our DFT code, with the same PAW files. A threshold shift is the vacuum step of a blank, which is the same stack with a layer of HfO₂, less this stack's. The learned potential is poor for open 4f shells, so it melted Y in place of Ho, and only the DFT relaxation tells the two apart. There Ho is trivalent, with its 4f electrons held in the core, so their levels are left out of the gap.", "check_against_measurements": "This method missed its check: for six elements, differences between mean shifts were 0.32 V off, where 0.25 was allowed and predicting no change gives 0.44. That supports a large change's direction, and not its size. The other quantities are unchecked. No measured shift was compared for Ho. No measured shift was compared for Lu.", "limits": "There is no silicon channel, gate metal or fixed charge, and the layer was put at the interface by hand. The potentials have no explicit long-range electrostatics. PET-MAD's energies favour large dipoles more than r²SCAN's do, so it probably exaggerates differences between layers. The slab's free faces can set its gap. The melt's height is fixed by an assumed volume for each oxide, which the added thickness mostly repeats.", "note": "This is one small glass. Its step scatters from glass to glass by 0.6 to 1.2 V, depending on the layer, so only the mean of many is a prediction. A state's shares are as our DFT code divides it among the atoms, and another division would give other shares.", "caution": "Some of these results are doubtful; see the notes after them.", "zero_of_the_shifts": "The blank only adds HfO₂ to HfO₂, which should shift nothing, yet its vacuum step lies 0.26 ± 0.05 V from that of the stack with no layer, for an unknown cause. So the zero of these shifts is unsure by about that much, and those from the blank were mostly more negative than the measured ones. This layer's mean shift is negative from the blank and positive from the stack with no layer, so the calculation doesn't show which way it moves a threshold.", "threshold_shift_of_all_cells_V": {"mean": -0.219, "standard_error": 0.072, "cells": 128, "mean_from_the_stack_with_no_layer": 0.046}, "r2SCAN": {"vacuum_step_hafnia_less_silica_eV": -2.213, "slab_gap_eV": 3.792, "highest_filled_state_shares": {"Si": 0.03, "O": 0.82, "Hf": 0.0, "Lu": 0.16, "Ho": 0.0}, "lowest_empty_state_shares": {"Si": 0.0, "O": 0.43, "Hf": 0.57, "Lu": 0.0, "Ho": 0.01}, "threshold_shift_V": 0.301, "largest_force_left_eV_per_angstrom": 0.09, "dopants": {"Ho": {"effective_coordination_number": 6.24, "oxygen_bond_angstrom": 2.305, "share_of_its_oxygens_on_Si": 0.46, "share_of_its_oxygens_on_Hf": 0.69}, "Lu": {"effective_coordination_number": 4.45, "oxygen_bond_angstrom": 2.157, "share_of_its_oxygens_on_Si": 0.69, "share_of_its_oxygens_on_Hf": 0.38}}, "Si_O_Si_bridges": 39, "oxygens_on_one_Si": 19, "O_O_bonds": 0}, "structure_from_the_learned_potentials": {"cell_angstrom": [10.5, 10.5, 29.0], "elements": "Si Si O O O O Si Si O Si Si Si O O Si O O O O O Si Si Si O Si Si O O Si Si O Si O O O O O Si Si O O O O O O O O O O O Si O Si O O O Si O O O Si O O O O O O O O Si Si O O O O O O O O Hf Hf O Hf Hf O O Hf O O Hf Hf O O O Hf O O O O O O O Hf O O Hf Hf Hf Hf O O Hf Hf O O O Hf Hf O O O O O O Hf O O Hf Hf O O O O Hf O O Hf O O O Hf O Hf O O O Lu Lu O Lu O O Ho O Ho Ho O O O O Lu Ho O O", "tags": "01010001011101111101010101100000111011110001101110110101101000011001101012222211222222211221121212121111111222211221222111212212121221111122111111111111111111111111", "positions_angstrom": [[0.085, 1.847, 6.221], [1.002, 8.064, 9.204], [5.733, 1.923, 8.883], [2.46, 4.773, 13.752], [9.48, 2.924, 5.59], [9.494, 8.159, 6.161], [8.336, 3.964, 6.216], [2.276, 8.457, 11.928], [6.788, 7.422, 5.931], [3.04, 3.605, 11.183], [6.841, 2.154, 10.043], [3.332, 3.418, 14.247], [6.843, 3.628, 5.642], [5.684, 6.081, 11.198], [5.153, 7.64, 11.071], [1.483, 7.167, 12.736], [6.011, 8.73, 11.828], [7.23, 0.66, 17.703], [8.656, 5.58, 6.112], [8.693, 8.366, 10.631], [0.212, 9.227, 6.512], [0.107, 3.391, 11.481], [4.4, 2.756, 8.488], [9.749, 2.673, 12.642], [8.275, 7.118, 6.593], [8.798, 7.096, 9.692], [1.398, 8.78, 10.617], [4.267, 8.167, 5.15], [3.259, 9.254, 5.9], [3.869, 7.798, 8.268], [1.657, 8.867, 5.788], [5.261, 3.991, 5.903], [6.656, 3.776, 10.248], [3.666, 7.73, 11.726], [9.562, 9.825, 13.452], [4.216, 2.88, 5.278], [2.639, 5.193, 11.226], [1.428, 4.537, 16.199], [6.94, 5.034, 11.232], [3.607, 3.292, 9.747], [1.594, 2.156, 5.672], [10.28, 0.24, 6.025], [2.362, 7.375, 8.696], [4.881, 7.975, 9.503], [2.236, 9.709, 12.929], [8.092, 7.309, 8.213], [8.291, 1.712, 9.422], [4.082, 3.266, 12.384], [6.586, 1.406, 11.436], [3.715, 9.208, 7.47], [6.768, 6.938, 14.649], [5.16, 0.515, 14.473], [5.203, 6.975, 5.829], [8.227, 5.8, 10.546], [8.313, 3.641, 7.797], [7.81, 7.938, 17.749], [8.379, 1.649, 17.01], [0.012, 2.103, 7.822], [10.404, 6.884, 9.379], [4.516, 6.73, 7.268], [3.172, 1.799, 5.949], [5.078, 5.465, 5.203], [3.427, 1.845, 7.56], [0.251, 4.935, 12.214], [10.018, 3.505, 9.982], [3.462, 0.288, 5.392], [4.916, 3.97, 7.515], [1.005, 0.208, 15.324], [0.101, 4.134, 15.373], [9.313, 2.744, 8.691], [1.758, 5.568, 12.522], [0.502, 9.185, 8.13], [1.68, 1.094, 18.71], [4.183, 4.415, 22.038], [1.707, 2.66, 23.795], [4.516, 6.165, 23.849], [9.766, 2.658, 23.85], [1.707, 6.162, 23.796], [10.464, 8.55, 16.628], [7.485, 8.049, 19.65], [3.073, 9.662, 22.322], [6.956, 9.664, 23.794], [5.661, 7.911, 23.424], [0.409, 4.407, 23.425], [4.183, 0.913, 22.039], [1.656, 7.913, 21.837], [0.408, 7.908, 23.424], [4.947, 8.901, 16.929], [8.274, 9.841, 20.187], [0.412, 0.908, 23.425], [8.324, 9.661, 22.322], [9.831, 6.801, 14.722], [5.23, 6.604, 15.126], [9.436, 0.909, 22.037], [3.631, 7.314, 16.364], [6.906, 7.908, 21.837], [4.43, 5.982, 17.727], [1.707, 9.66, 23.795], [10.253, 3.356, 19.77], [6.957, 6.164, 23.797], [7.978, 2.335, 20.056], [3.072, 9.404, 20.241], [4.516, 4.795, 19.334], [5.844, 9.277, 19.509], [3.078, 6.079, 20.158], [9.18, 6.962, 16.67], [8.409, 4.348, 19.142], [3.072, 6.164, 22.323], [5.658, 0.911, 23.425], [4.515, 9.661, 23.849], [6.954, 2.66, 23.794], [1.05, 10.14, 17.31], [3.163, 0.122, 14.636], [9.766, 6.159, 23.847], [1.656, 4.411, 21.839], [1.54, 4.017, 17.799], [8.322, 2.658, 22.323], [8.323, 6.159, 22.322], [4.513, 2.665, 23.85], [4.777, 1.125, 19.058], [0.505, 6.372, 19.66], [7.222, 8.474, 14.918], [9.433, 4.407, 22.039], [8.212, 1.31, 15.402], [3.073, 2.664, 22.322], [6.906, 0.91, 21.838], [1.97, 6.07, 16.17], [5.658, 4.412, 23.426], [1.594, 8.004, 19.722], [6.903, 4.413, 21.839], [8.232, 6.228, 20.211], [1.656, 0.914, 21.838], [9.434, 7.91, 22.035], [4.097, 9.81, 18.567], [0.34, 9.435, 19.231], [2.497, 8.502, 17.893], [6.658, 0.77, 19.701], [3.039, 3.318, 19.836], [4.184, 7.913, 22.036], [9.766, 9.659, 23.849], [2.969, 2.394, 17.833], [9.402, 5.406, 17.792], [1.277, 4.597, 19.756], [3.164, 0.524, 16.798], [2.665, 3.46, 15.853], [6.462, 4.827, 18.93], [9.999, 1.187, 14.164], [6.409, 10.069, 15.929], [2.718, 1.93, 13.96], [5.904, 2.402, 13.099], [4.649, 3.406, 17.824], [9.813, 1.072, 17.563], [0.587, 8.533, 14.458], [2.778, 8.645, 15.163], [9.088, 4.959, 13.883], [5.889, 4.608, 16.532], [7.485, 6.686, 13.219], [4.909, 3.568, 14.753], [7.589, 5.837, 15.629], [7.948, 3.179, 17.333], [7.947, 8.706, 12.489], [10.293, 1.079, 19.837], [7.199, 4.206, 12.67], [1.627, 2.82, 11.408]]}, "structure_after_r2SCAN": {"cell_angstrom": [10.5, 10.5, 29.0], "elements": "Si Si O O O O Si Si O Si Si Si O O Si O O O O O Si Si Si O Si Si O O Si Si O Si O O O O O Si Si O O O O O O O O O O O Si O Si O O O Si O O O Si O O O O O O O O Si Si O O O O O O O O Hf Hf O Hf Hf O O Hf O O Hf Hf O O O Hf O O O O O O O Hf O O Hf Hf Hf Hf O O Hf Hf O O O Hf Hf O O O O O O Hf O O Hf Hf O O O O Hf O O Hf O O O Hf O Hf O O O Lu Lu O Lu O O Ho O Ho Ho O O O O Lu Ho O O", "tags": "01010001011101111101010101100000111011110001101110110101101000011001101012222211222222211221121212121111111222211221222111212212121221111122111111111111111111111111", "positions_angstrom": [[0.085, 1.847, 6.221], [1.021, 8.099, 9.194], [5.733, 1.923, 8.883], [2.377, 5.154, 13.621], [9.48, 2.924, 5.59], [9.494, 8.159, 6.161], [8.336, 3.964, 6.216], [2.266, 8.7, 11.853], [6.788, 7.422, 5.931], [3.022, 3.84, 11.128], [6.806, 2.264, 10.07], [3.226, 3.792, 14.096], [6.843, 3.628, 5.642], [5.584, 6.215, 11.095], [5.08, 7.78, 11.03], [1.384, 7.478, 12.649], [5.851, 8.984, 11.708], [6.67, 1.417, 17.379], [8.656, 5.58, 6.112], [8.643, 8.49, 10.584], [0.212, 9.227, 6.512], [0.072, 3.689, 11.369], [4.4, 2.756, 8.488], [9.625, 3.059, 12.499], [8.275, 7.118, 6.593], [8.79, 7.179, 9.697], [1.435, 8.957, 10.51], [4.267, 8.167, 5.15], [3.259, 9.254, 5.9], [3.869, 7.798, 8.268], [1.657, 8.867, 5.788], [5.261, 3.991, 5.903], [6.619, 3.897, 10.192], [3.614, 7.872, 11.74], [9.248, 10.346, 13.341], [4.216, 2.88, 5.278], [2.605, 5.435, 11.086], [1.171, 5.002, 15.917], [6.841, 5.178, 11.16], [3.637, 3.353, 9.756], [1.594, 2.156, 5.672], [10.28, 0.24, 6.025], [2.362, 7.375, 8.696], [4.862, 8.081, 9.471], [2.195, 10.032, 12.744], [8.092, 7.309, 8.213], [8.284, 1.788, 9.517], [4.026, 3.579, 12.394], [6.543, 1.626, 11.529], [3.715, 9.208, 7.47], [6.43, 7.28, 14.36], [4.939, 0.801, 14.406], [5.203, 6.975, 5.829], [8.198, 5.918, 10.591], [8.313, 3.641, 7.797], [7.38, 8.847, 17.397], [7.804, 2.39, 16.636], [0.012, 2.103, 7.822], [10.406, 6.954, 9.468], [4.516, 6.73, 7.268], [3.172, 1.799, 5.949], [5.078, 5.465, 5.203], [3.427, 1.845, 7.56], [0.194, 5.258, 12.042], [10.021, 3.662, 9.862], [3.462, 0.288, 5.392], [4.916, 3.97, 7.515], [0.726, 0.734, 15.047], [-0.152, 4.562, 15.103], [9.313, 2.744, 8.691], [1.697, 5.889, 12.351], [0.502, 9.185, 8.13], [1.058, 1.827, 18.308], [3.638, 5.211, 21.712], [1.162, 3.456, 23.47], [3.971, 6.961, 23.524], [9.221, 3.454, 23.525], [1.162, 6.958, 23.471], [10.04, 9.168, 16.274], [7.113, 8.847, 19.316], [2.528, 10.458, 21.997], [6.411, 10.46, 23.469], [5.116, 8.707, 23.099], [-0.136, 5.203, 23.1], [3.638, 1.709, 21.713], [1.111, 8.709, 21.512], [-0.136, 8.704, 23.098], [4.54, 9.332, 16.72], [7.804, 10.689, 19.854], [-0.133, 1.704, 23.1], [7.779, 10.457, 21.997], [9.5, 7.349, 14.394], [4.874, 7.066, 14.858], [8.891, 1.705, 21.712], [3.264, 7.761, 16.074], [6.361, 8.704, 21.512], [3.963, 6.549, 17.519], [1.162, 10.456, 23.47], [9.758, 4.077, 19.439], [6.412, 6.96, 23.472], [7.43, 3.112, 19.726], [2.522, 10.136, 19.924], [4.119, 5.474, 19.18], [5.431, 9.984, 19.214], [2.578, 6.806, 19.854], [8.66, 7.695, 16.223], [7.999, 5.152, 18.825], [2.527, 6.96, 21.997], [5.114, 1.707, 23.1], [3.97, 10.457, 23.524], [6.409, 3.456, 23.469], [0.678, 10.722, 17.008], [2.941, 0.543, 14.461], [9.222, 6.955, 23.522], [1.111, 5.207, 21.514], [1.208, 4.63, 17.547], [7.778, 3.454, 21.998], [7.778, 6.955, 21.997], [3.968, 3.461, 23.525], [4.194, 1.723, 18.809], [-0.006, 7.024, 19.409], [7.019, 8.769, 14.76], [8.888, 5.203, 21.713], [7.608, 2.116, 15.008], [2.528, 3.46, 21.997], [6.361, 1.706, 21.513], [1.644, 6.552, 15.818], [5.113, 5.208, 23.101], [1.054, 8.674, 19.421], [6.358, 5.209, 21.514], [7.767, 7.03, 19.896], [1.111, 1.71, 21.512], [8.889, 8.706, 21.71], [3.645, 10.34, 18.293], [-0.196, 10.104, 18.888], [2.029, 9.063, 17.648], [6.134, 1.544, 19.386], [2.574, 3.957, 19.69], [3.64, 8.709, 21.71], [9.221, 10.455, 23.524], [2.647, 2.929, 17.696], [8.915, 6.217, 17.454], [0.834, 5.278, 19.426], [2.798, 1.022, 16.654], [2.448, 3.921, 15.707], [6.048, 5.629, 18.66], [9.616, 1.72, 14.094], [6.159, 10.323, 15.891], [2.527, 2.34, 13.869], [5.931, 2.634, 13.258], [4.306, 4.028, 17.793], [9.234, 1.755, 17.097], [0.32, 9.035, 14.17], [2.346, 9.165, 15.061], [8.909, 5.421, 13.608], [5.523, 5.154, 16.388], [7.207, 7.038, 12.978], [4.753, 3.901, 14.734], [7.229, 6.241, 15.374], [7.449, 3.916, 17.048], [7.781, 9.101, 12.319], [9.697, 1.794, 19.412], [7.086, 4.467, 12.641], [1.584, 3.105, 11.37]]}, "notes_on_the_results": {"known_limit": "Where our DFT code holds a lanthanide's 4f shell in the core, it uses pslibrary's PAW files with an added f projector. That projector was set by agreement with VASP, so a repeat in VASP isn't wholly independent. "}, "run_times": ["melt and quench of 2 cells with the learned potential PET-MAD, 64 runs (164 atoms): 3,390 to 8,119 s each on 4 vCPUs (AMD EPYC).", "r²SCAN relaxation in our DFT code, 128 runs (164 atoms): 139 to 1,400 s each on 16 vCPUs (AMD EPYC, Intel Xeon).", "HSE06 single point in our DFT code, 4 runs (164 atoms): 642 to 1,086 s each on 16 vCPUs (AMD EPYC, Intel Xeon)."]}